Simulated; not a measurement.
{"formula": "K2CrH5", "space_group": "P4/mmm", "property": "Bader charges", "method": {"name": "r²SCAN, with Bader's analysis of the density", "program": "our DFT code", "known_error": "In our tests on over 100 crystals, our DFT code's and VASP's mean charges of an element differed by 0.01 e in the median, and by about 0.3 e at most, in perchlorates, where our DFT code's match a calculation with all the electrons."}, "notes": ["Sites are numbered by element in the order of the structure's list, and are given only where an element's atoms differ by 0.05 e or more.", "A Bader charge is not an oxidation state: in a salt it's usually smaller, and in an alloy it also counts how the atoms share the space.", "Our own script averages the atoms' charges, and gives any maximum of the density on a bond between two like atoms of a non-metal or metalloid to those atoms.", "The remaining notes are on the crystal's structure and ground state.", "r²SCAN can choose the wrong magnetic order, or give one to a crystal that really has none."], "caution": "The crystal's structure or ground state is in some doubt; see the notes after the results.", "values": {"mean_charges_e": {"K": 0.82, "Cr": 1.27, "H": -0.58}, "charges_of_unlike_sites_e": {"H1": -0.54, "H2": -0.59}, "mean_basin_volumes_Å3": {"K": 21.3, "Cr": 11.2, "H": 12.4}}, "structure": {"cell": {"a": 5.992, "c": 3.56}, "sites": [["K", "2e", 0, 0.5, 0.5], ["Cr", "1a", 0, 0, 0], ["H", "1b", 0, 0, 0.5], ["H", "4j", 0.2044, 0.2044, 0]], "relaxed_in": "r²SCAN", "starting_structure": "a calculated one, made by putting other elements into a structure from the Materials Project or the Crystallography Open Database and relaxing it with the learned potential PET-OMat"}, "ground_state": {"method": "r²SCAN", "program": "our DFT code", "energy_above_hull_meV_per_atom": 0, "magnetic_order": "antiferromagnetic"}, "notes_on_the_results": {"notes": ["The basins leave out 9% of the cell, where the density is under 0.001 electrons per bohr³.", "The remaining notes are on the crystal's structure and ground state.", "Without a U, the gap in r²SCAN of a compound with moments on an open d shell can be several times too narrow."]}, "run_times": {"this_property": ["Our DFT code, r²SCAN single point with Bader charges (16 atoms, 192 k-points, spin-polarised): 18 s on 16 vCPUs (Intel Xeon)."]}}